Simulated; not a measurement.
{"formula": "YAl3(BO3)4", "space_group": "R32", "property": "relaxed structure and ground state", "method": {"name": "LAK", "program": "VASP 6.6.1", "in_general": "The crystal is relaxed with density functional theory in VASP, a plane-wave PAW code, using LAK, a meta-GGA functional, with spin. DFT starts from a learned potential's guess (PET-MAD or PET-OMat) where that lies near the starting structure, and from the starting structure too where the guess goes far. A few collinear magnetic orders are tried wherever a moment survives, and the relaxation keeps the starting symmetry unless such an order lowers it. All this is at 0 K, for perfectly ordered crystals, without zero-point energy, spin–orbit coupling, a Hubbard U or long-range dispersion forces. VASP gives the energies, forces and stresses, and our own optimiser moves the atoms and the cell, with the stress corrected for the finite cutoff."}, "values": {"volume_Å3_per_atom": 9.1, "density_g_per_cm3": 3.69, "formation_energy_eV_per_atom": -3.061, "band_gap_eV": 6.15, "least_direct_gap_eV": 6.21, "magnetic_order": "none"}, "structure": {"cell": {"a": 9.307, "c": 7.281}, "sites": [["Y", "3a", 0, 0, 0], ["Al", "9d", 0.4445, 0, 0], ["B", "3b", 0, 0, 0.5], ["B", "9e", 0.5568, 0, 0.5], ["O", "9e", 0.1488, 0, 0.5], ["O", "9e", 0.4085, 0, 0.5], ["O", "18f", 0.0328, 0.8157, 0.1887]], "relaxed_in": "LAK", "starting_structure": "a calculated one from the Materials Project", "before_relaxation": {"space_group": "R32", "cell": {"a": 9.365, "c": 7.312}, "sites": [["Y", "3a", 0, 0, 0], ["Al", "9d", 0.4448, 0, 0], ["B", "3b", 0, 0, 0.5], ["B", "9e", 0.5565, 0, 0.5], ["O", "9e", 0.1486, 0, 0.5], ["O", "9e", 0.4082, 0, 0.5], ["O", "18f", 0.0324, 0.8159, 0.1882]]}}, "notes_on_the_results": {"notes": ["Relaxed YAl₃(BO₃)₄: space group R32, 20 atoms in the primitive cell, 9.10 Å³ per atom, 3.69 g/cm³", "Neighbours: Y has 6 O at 2.33 Å [distorted YO₆ trigonal prism; 6 more O at 3.07 Å]. Al has 6 O (2 at 1.87, 2 at 1.93 and 2 at 1.94 Å) [AlO₆ octahedron, angles 77 to 98°]. B1 and B2 have 3 O at 1.37 to 1.38 Å. O1 and O2 have 1 B at 1.38 Å and 2 Al at 1.93 to 1.94 Å. O3 has 1 B at 1.37 Å, 1 Al at 1.87 Å (B–O–Al 134°) and 1 Y at 2.33 Å. The shortest Al–Al distance is 3.02 Å and Y–Al 3.66 Å.", "Formation energy: −3.061 eV per atom, from hcp Y (space group P6_3/mmc, ferromagnetic in LAK, unlike the real metal), fcc Al (space group Fm-3m), α-rhombohedral B (space group R-3m) and O₂ molecules.", "Magnetism: no moments survive from a start with parallel spins.", "Band gap (LAK): 6.15 eV, indirect, from the zone-boundary point k = (0, 1, 0.5) to a point near k = (0.04, 0, 0.54). The least direct gap is 6.21 eV, at a point near k = (0.28, 0, 0.54). Here k is in the reciprocal axes of the conventional cell."]}, "run_times": {"this_calculation": ["VASP, LAK single point, 2 runs (20 atoms): 3.2 min (3×3×3 k-mesh, spin-polarised, light settings) and 4.0 min (5×5×5 k-mesh) on 4 vCPUs (AMD EPYC).", "The learned potential PET-OMat, finite-difference Hessian to precondition DFT's relaxation (20 atoms): 10 s on 4 vCPUs (Intel Xeon).", "VASP, LAK relaxation (20 atoms, 3×3×3 k-mesh, 3 steps): 4.8 min on 4 vCPUs (AMD EPYC).", "VASP, LAK single point with band energies (20 atoms, 4×4×4 k-mesh, bands at 136 k-points): 16 min on 4 vCPUs (Intel Xeon).", "Together these used 1.9 vCPU-hours."]}}